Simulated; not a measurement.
{"formula": "Sc2MnNi3", "space_group": "P6_3/mmc", "property": "relaxed structure and formation energy", "method": {"name": "r²SCAN", "program": "dft", "known_error": "On magnetic metals in our tests, it missed measured formation enthalpies by 0.08 eV per atom and volumes by 2% on average. Its competing phases and elements may have used any of our builds. Put on one zero, their energies agreed within 0.13 meV per atom in nine of ten, but about one magnetic run in fifty ended in another state."}, "notes": ["A learned potential took the relaxation's first steps, and DFT finished it. No distortion of lower symmetry was looked for, except any that an order of spins or orbitals brings, so the crystal may be unstable against one.", "The hull is built from a list of measured and predicted phases of these elements, in the same method. Most of those were relaxed by a learned potential and then loosely by DFT, which in a few left the potential's cell as it was.", "In our tests the cohesive energies of 22 transition metals missed by 0.4 eV per atom on average, and a compound carries its elements' errors in proportion.", "The states at the Fermi level are averaged over about 0.1 eV.", "The formation energy is relative to hcp Sc (ferromagnetic in r²SCAN, unlike the real metal; the moments lower that metal by about 40 meV per Sc atom), antiferromagnetic δ-Mn (lower in r²SCAN than its usual form) and ferromagnetic fcc Ni.", "Our list of phases has no other structure of this formula, so none was compared.", "r²SCAN can give a metal moments that are too large, or that the real one lacks, and can choose the wrong order."], "structure": {"cell": {"a": 4.993, "c": 7.89}, "sites": [["Sc", "4f", "1/3", "2/3", 0.0637], ["Mn", "2a", 0, 0, 0], ["Ni", "6h", 0.8287, 0.6574, 0.25]], "relaxed_in": "r²SCAN", "before_relaxation": {"source": "a calculated one from the Alexandria database", "space_group": "P6_3/mmc", "cell": {"a": 4.985, "c": 7.949}, "sites": [["Sc", "4f", "1/3", "2/3", 0.0629], ["Mn", "2a", 0, 0, 0], ["Ni", "6h", 0.8302, 0.6604, 0.25]]}}, "values": {"formation_energy_eV_per_atom": -0.433, "energy_above_hull_meV_per_atom": 0, "cohesive_energy_eV_per_atom": 4.64, "band_gap_eV": 0.0, "states_at_fermi_level_per_eV_per_atom": 0.53, "unenhanced_sommerfeld_coefficient_mJ_per_K2_per_mol_of_atoms": 1.26, "density_g_per_cm3": 6.26, "volume_Å3_per_atom": 14.2, "magnetic_order": "ferromagnetic", "kind_of_order_is_decided_in_this_method": true, "net_moment_μB_per_formula_unit": 3.55, "dimensions_of_bonding": 3, "is_polar": false, "nearest_neighbours_Å": {"Ni–Ni": 2.43, "Mn–Ni": 2.47, "Sc–Ni": 2.84}, "neighbours": {"Sc": "9 Ni (3 at 2.84 and 6 at 2.90 Å), 3 Mn at 2.93 Å and 4 Sc (1 at 2.94 and 3 at 3.05 Å)", "Mn": "6 Ni at 2.47 Å and 6 Sc at 2.93 Å [icosahedron]", "Ni": "4 Ni (2 at 2.43 and 2 at 2.57 Å), 2 Mn at 2.47 Å and 6 Sc (2 at 2.84 and 4 at 2.90 Å) [icosahedron]"}, "shortest_distances_of_other_pairs_Å": {"Mn–Mn": 3.95}, "lowest_mixture_of_other_formulas": [{"formula": "Sc3Mn2Ni4", "space_group": "P-1", "share_of_atoms": 0.75, "formation_energy_eV_per_atom": -0.4, "structure_is_from": "the Materials Project"}, {"formula": "ScNi2", "space_group": "Fd-3m", "share_of_atoms": 0.25, "formation_energy_eV_per_atom": -0.488, "structure_is_from": "the Materials Project"}], "energy_above_that_mixture_meV_per_atom": -11}, "notes_on_the_results": {"notes": ["The relaxed crystal is itself among the listed phases, one from Alexandria."]}, "run_times": {"relaxation_and_ground_state": ["The learned potential PET-OMat, first guess at the structure, which DFT may not use (12 atoms): 9 s on 4 vCPUs (AMD EPYC).", "r²SCAN single point, 12 runs (spin-polarised): from 11 s (12 atoms, 240 k-points, light settings) to 2.9 min (24 atoms, 144 k-points, light settings) on 4 vCPUs, summing to 9.6 min.", "r²SCAN single point, 4 runs (spin-polarised): from 19 s (12 atoms, 800 k-points) to 71 s (24 atoms, 400 k-points) on 16 vCPUs, summing to 3.5 min.", "r²SCAN relaxation (12 atoms, 320 k-points, spin-polarised, 5 steps): 20 s on 16 vCPUs (AMD EPYC).", "r²SCAN relaxation, 3 runs (24 atoms, spin-polarised, 5 steps): from 68 s (120 k-points) to 2.7 min (192 k-points) on 4 vCPUs, summing to 5.2 min.", "r²SCAN single point (12 atoms, 245 k-points, spin-polarised, light settings): 39 s on 4 vCPUs (Intel Xeon 6975P-C).", "r²SCAN single point with band energies (12 atoms, 800 k-points, bands at 129 k-points, spin-polarised): 63 s on 4 vCPUs (Intel Xeon 6975P-C).", "Together these used 2.1 vCPU-hours."]}}